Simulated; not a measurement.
{"formula": "PbTiO3", "space_group": "P4mm", "property": "point defect", "of": {"defect": "F on O's site", "site": ["O", "1b", 0.5, 0.5, 0.8397]}, "method": {"name": "HSE06 supercell at one k-point, with the atoms relaxed from where r²SCAN left them after a search in PBEsol, and corrected for its size, with r²SCAN's changes of energy in a larger supercell of 125 atoms", "program": "VASP 6.6.1, with our DFT code for the band gap and the permittivities, and pydefect 0.10.1 for the correction", "known_error": "Twenty donors' levels were 0.13 eV from measured ones on average, but the eight deeper than 0.1 eV were 0.3 off and the worst 1.2; those tests had no larger supercell and no relaxation in the hybrid."}, "notes": ["Only the nearest neighbours are listed, so longer bonds may be left out. An element's sites are numbered in the order in which the structure lists them.", "In such a compound of Pb and Ti, HSE06's gap may be too wide as well as too narrow, and the levels' depths err with it.", "The remaining notes are on the crystal's structure and ground state.", "The gap in r²SCAN is typically 20 to 30% too narrow, by our tests."], "caution": "The crystal's structure or ground state is in some doubt; see the notes after the results.", "structure": {"cell": {"a": 3.842, "c": 4.486}, "sites": [["Pb", "1a", 0, 0, 0], ["Ti", "1b", 0.5, 0.5, 0.4515], ["O", "1b", 0.5, 0.5, 0.8397], ["O", "2c", 0.5, 0, 0.3486]], "relaxed_in": "r²SCAN", "starting_structure": "a measured one from the Crystallography Open Database"}, "values": {"host_band_gap_eV": 3.12, "stable_charges": [1, 0], "further_charges_may_be_stable": true, "transition_levels": [{"charges": "+1/0", "above_valence_band_eV": 2.35, "below_conduction_band_eV": 0.77}], "capture_of_a_carrier": {"charge_before": 0, "captures": "hole", "zero_phonon_line_eV": 2.35, "relaxation_energy_eV": 1.01, "mean_phonon_energy_meV": 82, "huang_rhys_factor": 12.4, "classical_barrier_to_nonradiative_capture_eV": 0.44, "emission_peak_if_radiative_eV": 1.34, "emission_width_at_300_K_eV": 0.71}}, "ground_state": {"method": "r²SCAN", "program": "our DFT code", "energy_above_hull_meV_per_atom": 0, "magnetic_order": "none"}, "notes_on_the_results": {"notes": ["Charges from +1 to −1 were calculated, in a supercell of 60 atoms whose images lie 9.7 Å apart. There, at one mean-value k-point, away from Γ, VASP relaxed 15 defect structures with PBEsol, and then, with r²SCAN, the best at each charge that the defect held. A relaxation stops, often at its first step in the second functional, once it is predicted to gain under 4 meV more in the first or 8 meV in the second, and that gain is counted. One that runs out of steps may have up to 50 meV left. The size correction (after Kumagai and Oba) uses a static permittivity of 17 to 52 by axis. Each of two sites of O had its own search through the charges. The numbers here are for the site O1, on which the defect costs least in r²SCAN, to within 0.05 eV, at a charge of 0.", "VASP then relaxed the perfect cell and two of the defect's structures in HSE06, on the same lattice. The perfect cell's atoms moved by up to 0.03 Å, which gained 0.11 eV, and the defect's structures were given the same moves beforehand. The valence-band top is the perfect cell's highest level, moved by r²SCAN's step from its k-point to the true top. The gap of 3.12 eV is HSE06's by our DFT code on r²SCAN's structure, plus the 0.06 eV by which relaxing widened it at the cell's k-point. These values leave out spin–orbit coupling, which narrows the ground state's gap by 0.02 eV.", "With r²SCAN, VASP also relaxed the states that are stable or nearly so in a larger supercell, of 125 atoms whose images lie 12.4 Å apart, and corrected them likewise. That changed their energies by −0.01 eV at +1 and −0.01 eV at 0. HSE06 wasn't run in that cell, and its energies at those charges are given the same changes.", "As the Fermi level rises through the gap, the defect's charge goes from +1 to 0. (+1/0) lies 2.35 eV above the valence-band top and 0.77 eV below the conduction-band bottom. No negative state was found to be stable in the gap (but no starting structure put a second electron into the first one's distortion).", "Counting from the valence-band top, the study from r²SCAN's energies, in HSE06's gap of 3.06 eV on r²SCAN's structure, has (+1/0) at 2.54 eV. That study's energy at a charge of 0 isn't plain r²SCAN's, whose self-interaction tends to spread a carrier. The trapped electron's energy is taken from its orbital, as calculated in the same structure without that carrier.", "At a charge of +1, it has 1 Ti at 1.91 Å, where O had 1 Ti at 1.71 Å. At a charge of 0, with one unpaired electron and 91% of the atoms' spin on one Ti, it has 1 Ti at 2.03 Å, where O had 1 Ti at 1.71 Å.", "The defect's own relaxation in HSE06 gained 0.01 eV at +1 and 0.02 eV at 0. With self-interaction taken out, the study in r²SCAN traps an electron 0.52 eV from the conduction-band bottom, at a charge of 0. Methods can differ by half an eV or more on such a carrier, even on one structure.", "At a charge of 0 the defect can capture a hole from the valence-band top, which frees 2.35 eV. The atoms then move, by 2.3 amu^½ Å in mass-weighted distance, and give 1.01 eV to phonons, so the emission peaks at 1.34 eV. Of that relaxation, 0.30 eV is the correction for the cell's size, mostly for the ions' polarisation beyond it. The motion and its forces are only those within the cell. By the forces that set off that motion, the phonons' mean energy is 82 meV, and so the Huang–Rhys factor is 12. That makes the band 0.68 eV wide at half its height in the cold, and 0.71 eV at 300 K. The two states' parabolas cross 0.44 eV up, which is the classical barrier to capture without light. Any error in HSE06's gap passes into these energies. Stiff modes rule the phonons' mean energy, so the Huang–Rhys factor is a lower bound. In our one test, HSE06 put the emission of C in GaN 0.6 eV too low.", "The levels on the other site are only for information, and are from r²SCAN's energies in the first supercell, counted from HSE06's valence-band top. On O2 it costs 0.02 eV more in mid-gap, and has (+1/0) at 2.86 eV.", "The remaining notes are on the crystal's structure and ground state.", "Its cell's c ends 8% longer than in the measured structure from which it began, which is beyond the usual error."]}, "run_times": {"this_property": ["Our DFT code, r²SCAN single point, 2 runs (5 atoms): 3 s (150 k-points) and 5 s (588 k-points) on 4 vCPUs (AMD EPYC).", "Our DFT code, HSE06 single point with band energies (5 atoms, 180 k-points, bands at 2 k-points): 19 s on 16 vCPUs (AMD EPYC).", "Our DFT code, r²SCAN single point with band energies (5 atoms, 256 k-points, bands at 4 k-points): 7 s on 4 vCPUs (Intel Xeon).", "Our DFT code, r²SCAN DFPT Γ-point phonons, permittivity and Born charges with their ground state (5 atoms, 150 k-points, further k-points of its own for the field's response): 19 s on 4 vCPUs (Intel Xeon 6975P-C).", "pydefect, finite-size charge corrections, 24 runs: 2 to 3 s each on 4 vCPUs, summing to 53 s.", "Its runs, timed or not, include those on the perfect crystal, and the semilocal search for the defect's structures."]}}